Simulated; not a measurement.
{"material": "amorphous Al₅₄Hf₃₇Y₉ oxide", "family": "amorphous high-κ oxides", "design": {"base": "Al", "second": "Y", "second_percent": 9, "third": "Hf", "third_percent": 37, "fourth": null, "fourth_percent": 0, "nitrogen": 0}, "nominal_atomic_percent": {"Al": 20.11, "Hf": 13.78, "O": 62.76, "Y": 3.35}, "method": "One cell of this glass, which learned potentials quenched from the melt and DFT then relaxed. One cell's values scatter about the glass's. Springs kept the hot anions from pairing. So fast a quench leaves more disorder than a real glass has, and the composition may really crystallise or unmix. VASP then calculated the cells in r²SCAN+rVV10 at one k-point, without spin. A cell counts as relaxed if no force is over 0.15 eV/Å. A learned potential proposes how the ions follow a strain or a field, and directions in which it slides are pinned. That can leave one cell's modulus a fifth too high. The moduli are Voigt's averages, an upper bound. Neighbours are counted within 1.32 times the cation's usual distance to its three nearest anions, and their means are over the cations. The mean bond length averages each kind of bond's median. The formation energy is from the elements' crystals and molecules, whose runs had their own cutoff and k-meshes, with no correction. The electrons' responses are plain r²SCAN's. The spectrum is of independent electrons on a finer mesh, with the empty bands raised by HSE06's shift. Tauc's line is fitted where α is 30,000 to 200,000 per cm, and no gap is given where it ends well below the cells' lowest transitions. The index is at 633 nm, from ε∞ in a finite field, with that spectrum's dispersion.", "check_against_measurements": {"summary": "Against measurements on dense films and bulk glasses of oxides and oxynitrides, this method's mean error, and its root-mean-square error in a change, were: density 1% low and 5% (45 cases); Young's modulus 18% low and 21% (29 cases); index 1% high and 3% (34 cases); dielectric constant κ 3% low and 37% (76 cases); Tauc gap 13% low and 23% (31 cases, and 1 with no value). Over amorphous materials of all sorts, they were 1% high and 2% for 50 bond lengths, and 1% high and 13% for 53 coordination numbers. No formation energy or thermal conductivity was compared.", "properties": {"density": {"bar": "met", "least_change_taken_as_resolved": "12%"}, "Young's modulus": {"bar": "missed, with an error in a change of 21% (23% among films), against a bar of 11% and 64% for predicting no change", "least_change_taken_as_resolved": "26%"}, "refractive index": {"bar": "missed, with an error in a change of 4.1% among films, against a bar of 3.5% and 19% for predicting no change", "least_change_taken_as_resolved": "7%"}, "dielectric constant κ": {"bar": "missed, with an error in a change of 37% (45% among films), against a bar of 15% and 90% for predicting no change", "least_change_taken_as_resolved": "57%"}, "Tauc gap": {"bar": "missed, with an error in a change of 23%, against a bar of 9% and 39% for predicting no change", "least_change_taken_as_resolved": "26%"}, "mean bond length": {"bar": "missed, with an error in a change of 2.7% among films, against a bar of 2% and 22% for predicting no change", "least_change_taken_as_resolved": "4%"}, "mean coordination number": {"bar": "missed, with an error in a change of 13% (15% among films), against a bar of 10% and 69% for predicting no change", "least_change_taken_as_resolved": "17%"}}}, "atoms_in_the_cell": {"Al": 20, "Hf": 14, "O": 64, "Y": 4}, "density_g_per_cm3": 6.214, "youngs_modulus_gpa": 149.643, "mean_coordination": 5.526, "mean_bond_length_angstrom": 2.008, "formation_energy_ev_per_atom": -3.498, "static_dielectric_constant": 13.225, "refractive_index": 1.895, "tauc_gap_ev": 5.78, "bulk_modulus_gpa": 104.279, "shear_modulus_gpa": 59.343, "electronic_dielectric_constant": 3.511, "hse06_gap_between_levels_at_gamma_ev": 5.454, "failures": [], "structure_from_the_learned_potential": {"cubic_cell_side_angstrom": 10.589, "positions_angstrom": {"Al": [[3.719, 3.636, 1.026], [8.425, 9.031, 7.242], [9.303, 10.459, 1.201], [9.102, 5.847, 3.673], [7.408, 10.252, 9.283], [0.314, 6.628, 10.505], [1.428, 4.167, 9.974], [4.679, 7.598, 2.507], [8.013, 1.488, 6.499], [10.569, 5.689, 7.419], [2.175, 7.666, 8.159], [2.158, 1.435, 9.655], [9.394, 8.989, 4.17], [3.428, 10.334, 3.305], [1.191, 5.421, 2.342], [7.925, 5.863, 6.115], [4.254, 0.449, 0.001], [0.035, 9.662, 9.487], [8.173, 7.345, 1.499], [8.074, 6.908, 9.123]], "Hf": [[6.699, 3.936, 8.678], [3.209, 3.127, 7.041], [2.101, 8.882, 1.227], [0.694, 10.517, 6.644], [6.407, 4.98, 2.681], [5.938, 8.728, 5.43], [9.206, 3.742, 1.237], [3.382, 4.614, 4.165], [8.459, 1.688, 3.59], [3.926, 0.07, 7.035], [5.267, 1.695, 4.389], [5.067, 6.11, 7.117], [6.36, 10.029, 1.869], [10.448, 3.556, 5.256]], "O": [[4.398, 10.268, 4.885], [9.208, 7.56, 3.115], [8.952, 10.3, 3.075], [10.103, 9.186, 7.793], [7.98, 9.126, 1.073], [7.64, 8.548, 8.806], [1.328, 6.738, 6.895], [7.717, 2.437, 7.953], [0.829, 0.535, 8.757], [7.422, 5.739, 4.334], [1.128, 7.042, 1.484], [3.787, 6.957, 8.473], [6.783, 4.732, 6.885], [10.542, 1.975, 3.961], [2.412, 9.174, 7.133], [3.469, 1.557, 3.468], [6.032, 0.043, 10.372], [6.716, 7.172, 6.52], [8.201, 8.861, 5.489], [0.155, 9.615, 0.699], [3.213, 8.496, 3.209], [8.937, 6.397, 7.681], [4.6, 5.971, 3.185], [1.77, 10.359, 2.613], [0.369, 9.249, 5.024], [8.367, 5.563, 1.924], [2.603, 10.318, 10.462], [9.846, 1.282, 6.643], [7.733, 0.044, 7.569], [2.017, 3.04, 8.647], [9.425, 1.681, 1.599], [0.834, 2.504, 0.062], [6.591, 5.968, 9.218], [1.941, 6.008, 3.879], [4.735, 1.96, 6.352], [7.091, 0.885, 5.089], [3.834, 1.006, 8.803], [3.848, 7.759, 0.905], [8.506, 2.896, 5.262], [2.481, 3.944, 2.374], [3.947, 4.833, 6.091], [1.171, 8.081, 9.602], [6.501, 1.151, 2.717], [1.971, 3.576, 5.382], [7.769, 3.354, 2.635], [3.435, 2.009, 0.502], [9.142, 7.003, 10.526], [5.228, 3.619, 3.855], [10.376, 3.915, 7.254], [5.931, 8.696, 3.326], [8.994, 0.21, 9.942], [4.352, 7.441, 5.665], [4.383, 10.282, 1.709], [2.936, 4.822, 10.589], [10.374, 4.593, 3.237], [5.474, 9.508, 7.178], [4.727, 4.127, 8.417], [0.326, 4.873, 0.795], [5.353, 4.269, 1.003], [8.411, 3.726, 10.047], [2.237, 1.195, 6.492], [9.654, 5.611, 5.436], [6.33, 6.914, 1.524], [0.66, 5.543, 9.102]], "Y": [[2.168, 7.784, 5.081], [9.826, 2.249, 8.74], [1.397, 1.84, 2.331], [4.688, 6.156, 10.386]]}}, "structure_relaxed_by_dft": {"cubic_cell_side_angstrom": 10.569, "positions_angstrom": {"Al": [[3.701, 3.626, 1.031], [8.424, 8.954, 7.232], [9.283, 10.428, 1.199], [9.09, 5.814, 3.663], [7.387, 10.23, 9.243], [0.321, 6.623, 10.491], [1.407, 4.166, 9.952], [4.684, 7.578, 2.504], [7.992, 1.461, 6.477], [10.55, 5.684, 7.394], [2.176, 7.657, 8.141], [2.139, 1.443, 9.631], [9.401, 8.965, 4.153], [3.416, 10.322, 3.291], [1.198, 5.41, 2.344], [7.914, 5.863, 6.103], [4.238, 0.46, 10.553], [0.038, 9.643, 9.469], [8.167, 7.326, 1.505], [8.06, 6.885, 9.121]], "Hf": [[6.673, 3.916, 8.666], [3.22, 3.134, 7.054], [2.116, 8.866, 1.22], [0.697, 10.497, 6.63], [6.394, 4.963, 2.678], [5.961, 8.762, 5.42], [9.204, 3.724, 1.226], [3.374, 4.596, 4.172], [8.436, 1.676, 3.578], [3.919, 0.084, 7.015], [5.256, 1.692, 4.375], [5.07, 6.133, 7.095], [6.336, 10.014, 1.84], [10.423, 3.522, 5.267]], "O": [[4.374, 10.254, 4.875], [9.207, 7.532, 3.106], [8.94, 10.269, 3.064], [10.1, 9.155, 7.782], [7.958, 9.097, 1.076], [7.628, 8.522, 8.81], [1.337, 6.722, 6.879], [7.664, 2.406, 7.93], [0.82, 0.538, 8.736], [7.412, 5.723, 4.332], [1.143, 7.032, 1.485], [3.783, 6.951, 8.455], [6.771, 4.742, 6.882], [10.517, 1.951, 3.964], [2.414, 9.165, 7.123], [3.459, 1.565, 3.453], [6.012, 0.055, 10.333], [6.733, 7.195, 6.515], [8.216, 8.842, 5.469], [0.156, 9.589, 0.694], [3.214, 8.482, 3.188], [8.926, 6.418, 7.662], [4.587, 5.957, 3.189], [1.759, 10.338, 2.607], [0.387, 9.229, 5.008], [8.356, 5.538, 1.918], [2.598, 10.295, 10.409], [9.833, 1.295, 6.609], [7.763, 0.012, 7.539], [2.0, 3.044, 8.637], [9.396, 1.664, 1.599], [0.779, 2.518, 0.06], [6.579, 5.952, 9.207], [1.938, 5.994, 3.88], [4.723, 1.968, 6.325], [7.059, 0.828, 5.083], [3.824, 1.049, 8.774], [3.866, 7.753, 0.894], [8.46, 2.871, 5.249], [2.472, 3.937, 2.374], [3.941, 4.839, 6.091], [1.183, 8.067, 9.588], [6.483, 1.148, 2.709], [1.96, 3.574, 5.391], [7.757, 3.34, 2.624], [3.388, 2.008, 0.497], [9.133, 6.992, 10.517], [5.219, 3.615, 3.856], [10.328, 3.909, 7.258], [5.913, 8.7, 3.314], [8.967, 0.207, 9.927], [4.377, 7.453, 5.649], [4.357, 10.276, 1.696], [2.913, 4.816, 0.01], [10.356, 4.558, 3.234], [5.474, 9.514, 7.18], [4.701, 4.122, 8.416], [0.325, 4.877, 0.798], [5.34, 4.239, 1.004], [8.389, 3.726, 10.019], [2.227, 1.205, 6.482], [9.642, 5.588, 5.433], [6.323, 6.893, 1.543], [0.645, 5.541, 9.082]], "Y": [[2.185, 7.775, 5.066], [9.779, 2.234, 8.729], [1.377, 1.835, 2.33], [4.674, 6.134, 10.361]]}}, "run_times": ["melt and quench on the learned potential PET-MAD-S 1.6 (with VASP's single points, to correct its pressure), 6 runs (102 atoms): 5,725 to 5,938 s each on 4 vCPUs (AMD EPYC).", "r²SCAN+rVV10 relaxation in VASP, 6 runs (102 atoms): 375 to 535 s each on 16 vCPUs (AMD EPYC, Intel Xeon).", "r²SCAN response to a field in VASP, 4 runs (102 atoms): 867 to 1,927 s each on 16 vCPUs (AMD EPYC, Intel Xeon).", "r²SCAN+rVV10 force constants in VASP, 4 runs (102 atoms): 543 to 969 s each on 16 vCPUs (AMD EPYC).", "r²SCAN+rVV10 elastic constants in VASP, 6 runs (102 atoms): 667 to 1,782 s each on 16 vCPUs (AMD EPYC, Intel Xeon).", "HSE06 levels in VASP, 4 runs (102 atoms): 126 to 279 s each on 16 vCPUs (AMD EPYC, Intel Xeon).", "r²SCAN optical spectrum in VASP, 4 runs (102 atoms): 544 to 658 s each on 16 vCPUs (AMD EPYC, Intel Xeon)."]}